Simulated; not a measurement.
{"formula": "HfZrMn4", "space_group": "R3m", "property": "relaxed structure and formation energy", "method": {"name": "r²SCAN", "program": "dft", "known_error": "On magnetic metals in our tests, it missed measured formation enthalpies by 0.08 eV per atom and volumes by 2% on average. Its competing phases and elements may have used any of our builds. Put on one zero, their energies agreed within 0.13 meV per atom in nine of ten, but about one magnetic run in fifty ended in another state."}, "notes": ["A learned potential took the relaxation's first steps, and DFT finished it. No distortion of lower symmetry was looked for, except any that an order of spins or orbitals brings, so the crystal may be unstable against one.", "The values with spin–orbit coupling rest on a further run, with no atom moved and the spins started along c. All the others leave it out.", "The hull is built from a list of measured and predicted phases of these elements, in the same method. Most of those were relaxed by a learned potential and then loosely by DFT, which in a few left the potential's cell as it was.", "In our tests the cohesive energies of 22 transition metals missed by 0.4 eV per atom on average, and a compound carries its elements' errors in proportion.", "The states at the Fermi level are averaged over about 0.1 eV.", "A label such as Mn1 counts that element's sites, in the structure's order.", "The formation energy is relative to hcp Hf, ω-Zr (lower in r²SCAN than its usual form) and antiferromagnetic δ-Mn (lower in r²SCAN than its usual form).", "r²SCAN can give a metal moments that are too large, or that the real one lacks, and can choose the wrong order.", "r²SCAN's large moments on Mn made several metals' volumes over 5% too large in our tests."], "caution": "Some of these results are doubtful; see the notes after them.", "values": {"formation_energy_eV_per_atom": -0.14, "energy_above_hull_meV_per_atom": 41, "cohesive_energy_eV_per_atom": 4.3, "band_gap_eV": 0.0, "states_at_fermi_level_per_eV_per_atom": 0.76, "unenhanced_sommerfeld_coefficient_mJ_per_K2_per_mol_of_atoms": 1.78, "density_g_per_cm3": 8.41, "volume_Å3_per_atom": 16.11, "magnetic_order": "ferrimagnetic", "kind_of_order_is_decided_in_this_method": true, "net_moment_μB_per_formula_unit": 4.38, "formation_energy_with_spin_orbit_eV_per_atom": -0.143, "band_gap_with_spin_orbit_eV": 0.0, "states_at_fermi_level_with_spin_orbit_per_eV_per_atom": 0.75, "dimensions_of_bonding": 3, "is_polar": true, "nearest_neighbours_Å": {"Mn–Mn": 2.53, "Hf–Mn": 2.94, "Zr–Mn": 2.95}, "neighbours": {"Hf": "12 Mn (3 at 2.94, 6 at 3.04 and 3 at 3.07 Å) and 4 Zr (1 at 3.05 and 3 at 3.19 Å)", "Zr": "12 Mn (3 at 2.95, 6 at 3.03 and 3 at 3.07 Å) and 4 Hf (1 at 3.05 and 3 at 3.19 Å)", "Mn1": "6 Mn at 2.53 Å, 3 Hf at 3.07 Å and 3 Zr at 3.07 Å [icosahedron]", "Mn2": "6 Mn (2 at 2.53, 2 at 2.62 and 2 at 2.63 Å), 3 Hf (1 at 2.94 and 2 at 3.04 Å) and 3 Zr (1 at 2.95 and 2 at 3.03 Å) [icosahedron]"}, "lowest_mixture_of_other_formulas": [{"formula": "HfMn2", "space_group": "P6_3/mmc", "share_of_atoms": 0.5, "formation_energy_eV_per_atom": -0.192, "structure_is_from": "the Materials Project"}, {"formula": "ZrMn2", "space_group": "P6_3/mmc", "share_of_atoms": 0.5, "formation_energy_eV_per_atom": -0.171, "structure_is_from": "the Materials Project"}], "energy_above_that_mixture_meV_per_atom": 41}, "structure": {"cell": {"a": 5.247, "c": 12.162}, "sites": [["Hf", "3a", 0, 0, 0], ["Zr", "3a", 0, 0, 0.2512], ["Mn", "3a", 0, 0, 0.6262], ["Mn", "9b", 0.1669, 0.8331, 0.4592]], "relaxed_in": "r²SCAN", "before_relaxation": {"source": "a calculated one from the Open Quantum Materials Database", "space_group": "F-43m", "cell": {"a": 6.974}, "sites": [["Hf", "4a", 0, 0, 0], ["Zr", "4c", 0.25, 0.25, 0.25], ["Mn", "16e", 0.6252, 0.6252, 0.6252]]}}, "notes_on_the_results": {"notes": ["The crystal's relaxation began in space group F-43m with 6 atoms in the primitive cell, and didn't keep that symmetry.", "Another structure of this formula, one built by analogy with a form of HfZrFe₄, in space group F-43m, lies 12 meV per atom above the crystal.", "Against the structure on which the magnetic orders were first compared, the lowest one's relaxation strains the crystal by up to 3.7%."]}, "run_times": {"relaxation_and_ground_state": ["The learned potential PET-OMat, first guess at the structure, which DFT may not use (6 atoms): 7 s on 4 vCPUs (Intel Xeon).", "r²SCAN single point, 5 runs (6 atoms, spin-polarised): from 26 s (5×5×5 k-mesh) to 34 s (7×7×7 k-mesh, light settings) on 4 vCPUs (Intel Xeon), summing to 2.5 min.", "r²SCAN relaxation (6 atoms, 432 k-points, spin-polarised, 6 steps): 29 s on 4 vCPUs (Intel Xeon).", "r²SCAN relaxation, 4 runs (spin-polarised): from 28 s (12 atoms, 245 k-points, 8 steps) to 70 s (12 atoms, 216 k-points, 7 steps) on 16 vCPUs (Intel Xeon), summing to 2.9 min.", "r²SCAN single point, 28 runs: from 9 s (6 atoms, 7×7×7 k-mesh, light settings) to 70 s (6 atoms, 1,024 k-points, spin-polarised) on 4 vCPUs (Intel Xeon), summing to 15 min.", "r²SCAN single point, 4 runs (spin-polarised): from 8 s to 32 s (both of those: 12 atoms, 216 k-points, light settings) on 16 vCPUs, summing to 90 s.", "r²SCAN single point with band energies (6 atoms, 1,024 k-points, bands at 247 k-points, spin-polarised): 27 s on 16 vCPUs (Intel Xeon).", "r²SCAN single point with density of states (6 atoms, 6×6×6 k-mesh, 12×12×12 k-mesh for the density of states, spin-polarised): 17 s on 16 vCPUs (Intel Xeon).", "r²SCAN+SOC single point with density of states (6 atoms, 6×6×6 k-mesh, 12×12×12 k-mesh for the density of states): 76 s on 16 vCPUs (Intel Xeon).", "Together these used 2.9 vCPU-hours."]}}